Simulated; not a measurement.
{"formula": "Cu2MgSiS4", "space_group": "I-42m", "property": "point defect", "of": {"defect": "Zn on Cu's site"}, "method": {"name": "r²SCAN supercell at one k-point, searched from several starting structures in PBEsol, corrected for its size, and set against HSE06's band edges", "program": "VASP 6.6.1, with our DFT code for the band edges and the permittivity, and pydefect 0.10.1 for the correction"}, "notes": ["Only the nearest neighbours are listed, so longer bonds may be left out.", "The remaining notes are on the crystal's structure and ground state.", "r²SCAN puts Cu's and Ag's filled d levels too high, so such a compound's gap is typically 0.6 to 1.1 eV too narrow, and can close."], "caution": "Some of these results are doubtful; see the notes after them.", "structure": {"cell": {"a": 5.391, "c": 10.228}, "sites": [["Cu", "4d", 0, 0.5, 0.25], ["Mg", "2a", 0, 0, 0], ["Si", "2b", 0, 0, 0.5], ["S", "8i", 0.2249, 0.2249, 0.3742]], "relaxed_in": "r²SCAN", "starting_structure": "a calculated one from the Open Quantum Materials Database"}, "values": {"stable_charges": null, "transition_levels": null, "formation_energy_with_fermi_level_at_valence_band_top_eV": null, "formation_energy_with_fermi_level_in_mid_gap_eV": null}, "ground_state": {"method": "r²SCAN", "program": "our DFT code", "energy_above_hull_meV_per_atom": 3, "magnetic_order": "none"}, "notes_on_the_results": {"notes": ["Charges from +1 to −3 were calculated, in a supercell of 48 atoms whose images lie 9.9 Å apart. There, at one mean-value k-point, away from Γ, VASP relaxed 18 defect structures with PBEsol, and then, with r²SCAN, the best at each charge that the defect held. A relaxation stops, often at its first step in the second functional, once it is predicted to gain under 4 meV more in the first or 8 meV in the second, and that gain is counted. One that runs out of steps may have up to 50 meV left. The size correction (after Kumagai and Oba) uses a static permittivity of 8.2.", "The band edges are HSE06's, by our DFT code, 3.0 eV apart. Aligned by the mean electrostatic potential, HSE06's valence-band top lies 0.78 eV below r²SCAN's, and its conduction-band bottom 0.07 eV above r²SCAN's, whose gap is 2.13 eV with the supercell's settings. Unless it is said below, a deep level stays put while those edges move, so its depth changes by that edge's shift.", "The defect's levels aren't settled, since at a charge of −3 the whole cell rearranged. Started from the same rearrangement, the perfect supercell gains nothing that matters in PBEsol, so the rearrangement is the defect's own, and reaches too far for this cell.", "The study goes on without counting those runs of the defect, so none of the numbers below is settled. As the Fermi level rises through the gap, the defect's charge goes from +1 to 0, then −1. (+1/0) lies 2.61 eV above the valence-band top and 0.36 eV below the conduction-band bottom: its electron traps itself on and around one Zn (one with 4 S neighbours), though it is at the point of spreading. That comes from the closed shell's own orbital, counted from the band edge, which avoids the self-interaction that spreads such a carrier. This level moves with that edge, so HSE06's shift is no part of its depth. In our tests an electron that spreads this far over its neighbours came out up to 1 eV deeper than in HSE06, where that charge often wasn't stable. (0/−1) lies 2.63 eV above the valence-band top and 0.34 eV below the conduction-band bottom. A missing state could only deepen the donor level.", "At a charge of +1, it has 4 S at 2.35 Å, where Cu had 4 S at 2.30 Å. At a charge of −1, it has 3 S at 2.36 to 2.39 Å, 1 Si at 2.40 Å and 1 Mg at 2.72 Å, where Cu had 4 S at 2.30 Å (of which 1 S is now 3.43 Å away), and lies 1.2 Å off the site. At a charge of 0 the defect has the trapped electron. 29% of its orbital is on one Zn, with 16% on one Cu and 15% in all on two S nearby. The Zn's 4 bonds to S, of 2.35 Å, change by between −0.01 and +0.84 Å. The Zn moves 1.00 Å relative to those neighbours. Of the atoms that hold it, one Cu and one Zn close from 3.83 to 2.73 Å.", "Formation energy, not settled: 1.17 eV with the Fermi level in mid-gap (−0.31 eV at the valence-band top and 1.96 eV at the conduction-band bottom), under the conditions of growth that favour the defect most, with chemical potentials, counted from the elements at 0 K, of −1.15 eV for Zn and 0.00 eV for Cu, in equilibrium with solid Cu₃SiS₄ from Alexandria and solid Cu₂ZnSiS₄ from the Materials Project. Where the energy is below zero, the defect would form until it had moved the Fermi level. These energies put the crystal 3 meV per atom above its competing phases of other formulas, which is within the functional's error, so it is taken as level with them, which narrows the chemical potentials' range or fixes them.", "At a charge of 0 the defect can capture a hole from the valence-band top, which frees 2.61 eV. Its luminescence isn't settled, since its levels aren't, so these numbers are only for information. The atoms then move, by 9.1 amu^½ Å in mass-weighted distance, and give 1.28 eV to phonons, so the emission peaks at 1.33 eV. Of that relaxation, 0.07 eV is the correction for the cell's size, mostly for the ions' polarisation beyond it. The motion and its forces are only those within the cell. By the forces that set off that motion, the phonons' mean energy is 21 meV, and so the Huang–Rhys factor is 62. That makes the band 0.38 eV wide at half its height in the cold, and 0.62 eV at 300 K. The two states' parabolas cross 0.35 eV up, which is the classical barrier to capture without light. Any error in HSE06's gap passes into these energies.", "At a charge of −3 at least one starting structure didn't settle, or rearranged the whole cell, and is left out.", "These further numbers aren't settled. Another state at a charge of −3 isn't counted, since the whole cell rearranged. If it is counted, then by r²SCAN's own states, at +1, 0, −1, −2 and −3, without the trapped one, the uncounted state at a charge of −3 misses being stable by 0.71 eV."], "on_the_method": {"known_error": "Twenty donors' levels were 0.15 eV from measured ones on average, but the seven deeper than 0.1 eV were 0.4 off and the worst 1.4; formation energies were 0.5 eV off for Schottky and Frenkel pairs, nearly all in halides, and a like calculation of neutral oxygen vacancies was 0.8 eV off."}}, "run_times": {"this_property": ["Our DFT code, r²SCAN single point (8 atoms, 75 k-points): 7 s on 4 vCPUs (Intel Xeon).", "Our DFT code, HSE06 single point with band energies (8 atoms, 75 k-points, bands at 4 k-points): 22 s on 16 vCPUs (Intel Xeon).", "Our DFT code, r²SCAN single point with band energies (8 atoms, 147 k-points, bands at 4 k-points): 7 s on 4 vCPUs (Intel Xeon).", "Our DFT code, r²SCAN DFPT Γ-point phonons, permittivity and Born charges with their ground state (8 atoms, 5×5×5 k-mesh, further k-points of its own for the field's response): 21 s on 16 vCPUs (AMD EPYC).", "pydefect, finite-size charge corrections, 27 runs: 2 to 4 s each on 4 vCPUs (AMD EPYC), summing to 69 s.", "Its runs, timed or not, include those on the perfect crystal, and any on an element, but not those behind its hull of competing phases."]}}